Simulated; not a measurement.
{"formula": "LiYF4", "space_group": "I4_1/a", "property": "the electronic and static permittivities, Born charges and optical vibrations at Γ", "method": {"name": "the dielectric response, starting from the crystal as relaxed in r²SCAN+D3", "program": "our DFT code", "run_in": "r²SCAN+D3", "as_run": ["Our DFT code calculated the response to a field and the vibrations at Γ by perturbation theory in r²SCAN+D3, for the relaxed crystal."], "by_quantity": ["birefringence: r²SCAN+D3, of the electrons alone, at long wavelengths; in size", "refractive index: r²SCAN+D3, of the electrons alone, at long wavelengths"], "in_general": "Perturbation theory gives the electronic permittivity and, except in most magnets, the Born charges. Where it can't take the ground state's functional, another stands in. Harmonic vibrations give the ions' part. Against measurements, r²SCAN's electronic permittivity was typically 5% off (HSE06's 2%), at worst 31% high or 66% low, and the top frequency 3%. Across 120 crystals, r²SCAN's static permittivity was typically 4% off below 20, and 21% above. Our DFT code gives the electrons' response and force constants. A repeat uses VASP. Our own scripts take slopes where runs give only forces or Berry phases, impose symmetry and sum rules, find the modes, and apply Gonze and Lee's formulas."}, "notes": ["Our DFT code calculated the response to a field and the vibrations at Γ by perturbation theory in r²SCAN+D3, for the relaxed crystal."], "structure": {"origin_choice": 2, "cell": {"a": 5.136, "c": 10.706}, "sites": [["Li", "4a", 0, 0.25, 0.125], ["Y", "4b", 0, 0.25, 0.625], ["F", "16f", 0.1635, 0.0295, 0.7939]], "relaxed_in": "r²SCAN+D3", "starting_structure": "a measured one from the Crystallography Open Database"}, "values": {"electronic_permittivity": 2.25, "static_permittivity": 7.7, "refractive_index": 1.501, "birefringence": 0.03, "lowest_optical_vibration_at_Γ_in_cm⁻¹": 140, "highest_vibration_at_Γ_without_the_longitudinal_shift_in_cm⁻¹": 486, "highest_vibration_at_Γ_with_the_longitudinal_shift_in_cm⁻¹": 597}, "notes_on_the_results": {"notes": ["Electronic permittivity ε∞, with the ions held: 2.22 in the plane of a and b and 2.31 along c, with a mean of 2.25. Well below the gap and above the vibrations, the mean gives a refractive index of 1.501, and the birefringence is 0.030, with the higher index for a field along c.", "Born charges in e, as means over directions: Li +1.09, Y +3.56, F −1.16 (principal values −1.57, −1.16 and −0.76).", "Static permittivity, with the ions free and the cell held: 7.68 in the plane of a and b and 7.70 along c, with a mean of 7.69. Of the 5.44 that the ions add to the mean, 1.78 comes from the vibration at 140 cm⁻¹ (kinetic energy 88% F), 0.71 from that at 331 cm⁻¹ (77% F and 22% Y) and 0.69 from that at 201 cm⁻¹ (83% F and 11% Li). The polar vibrations' mean frequency, weighted by what each adds and taken over inverse squares, is 201 cm⁻¹.", "Optical vibrations at Γ, without the longitudinal shift, run from 140 to 486 cm⁻¹, and number 33. The lowest one's kinetic energy is 88% F, and the highest one's 68% Li and 32% F. With the field that a long polar wave brings, the highest frequency in any direction is 597 cm⁻¹, and that vibration's kinetic energy is 56% Li and 35% F."]}, "run_times": {"this_calculation": ["Our DFT code, r²SCAN+D3 DFPT Γ-point phonons, permittivity and Born charges with their ground state (12 atoms, 75 k-points): 41 s on 16 vCPUs (AMD EPYC)."]}}